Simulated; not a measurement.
{"formula": "Zr4Ti3", "space_group": "P6_3/m", "property": "plasma frequency and Fermi velocity", "method": {"name": "r²SCAN", "program": "The DFT code and BoltzTraP2 26.3.1", "known_error": "In our tests on 28 metals, its plasma frequencies missed the measured ones by 13% in the median and were mostly too high, most of all in the magnets Fe and FeSn, at 1.7 and 2.6 times the measured."}, "notes": ["BoltzTraP2 interpolated the bands from 1558 irreducible k-points. The sums over the Fermi surface are at 300 K, without spin–orbit coupling. The plasma frequency is Drude's, unscreened. All electrons are taken to have one mean free path λ, which isn't calculated. Correlations that make electrons heavier are left out."], "structure": {"cell": {"a": 8.267, "c": 4.924}, "sites": [["Zr", "2c", "1/3", "2/3", 0.25], ["Zr", "6h", 0.045, 0.2479, 0.25], ["Ti", "6h", 0.4884, 0.3914, 0.25]], "relaxed_in": "r²SCAN", "starting_structure": "a calculated one from the Open Quantum Materials Database"}, "values": {"plasma_frequency_eV": 2.51, "rms_fermi_velocity_1e5_m_per_s": 2.22, "resistivity_times_mean_free_path_1e-16_ohm_m2": 18.8, "lowest_plasma_frequency_eV": 2.14, "highest_plasma_frequency_eV": 3.11, "resistivity_times_mean_free_path_along_best_axis_1e-16_ohm_m2": 12.6, "resistivity_times_mean_free_path_along_worst_axis_1e-16_ohm_m2": 25.0}, "ground_state": {"method": "r²SCAN", "program": "dft", "energy_above_hull_meV_per_atom": 53, "magnetic_order": "none"}, "notes_on_the_results": {"notes": ["The plasma frequency is 2.14 eV in the ab plane and 3.11 along c, with a root mean square of 2.51. On their own k-mesh, these sums have 1.01 states per eV and atom at the Fermi level.", "The resistivity times λ is 25.0 × 10⁻¹⁶ Ω m² in the ab plane and 12.6 along c, with a harmonic mean of 18.8."]}, "run_times": {"this_property": ["r²SCAN single point with band energies, 10 runs (14 atoms, 200 k-points): from 7 s (bands at 48 k-points) to 42 s (bands at 779 k-points) on 16 vCPUs (AMD EPYC), summing to 4.5 min.", "BoltzTraP2, band interpolation and Boltzmann transport, 5 runs (14 atoms): from 3 s (17 bands, 48 irreducible k-points) to 16 s (16 bands, 1,558 irreducible k-points) on 4 vCPUs (AMD EPYC), summing to 32 s.", "Together these used 74 vCPU-minutes."]}}